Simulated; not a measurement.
{"formula": "La2O2(SO4)", "space_group": "I-42m", "property": "effective masses", "method": {"name": "r²SCAN without spin–orbit coupling or phonons, as the bare bands' conductivity masses, averaged over each edge's carriers at 300 K", "program": "The DFT code and BoltzTraP2 26.3.1"}, "notes": ["A carrier's mass is the harmonic mean over directions.", "The distance to the next band is the least at one k-point, among the states within 0.1 eV of the edge.", "A density-of-states mass gives the effective density of states at 300 K, and can lie under the conductivity mass where a band isn't parabolic.", "Values are capped at 50 mₑ. A heavier mass is only rough, and the interpolation's noise can make it far too light.", "Coordinates of k are in the reciprocal axes of the conventional cell.", "The remaining notes are on the crystal's structure and ground state.", "The gap in r²SCAN is typically 20 to 30% too narrow, by our tests."], "caution": "Some of these results are doubtful; see the notes after them.", "structure": {"cell": {"a": 4.233, "c": 14.929}, "sites": [["La", "4e", 0, 0, 0.3281], ["S", "2a", 0, 0, 0], ["O", "4d", 0, 0.5, 0.25], ["O", "8i", 0.1988, 0.1988, 0.0582]], "relaxed_in": "r²SCAN", "starting_structure": "a guess, made by putting other elements into another crystal's structure, and relaxing or resizing it with learned potentials"}, "values": {"electron_mass_mₑ": 3.2, "electron_masses_by_direction_mₑ": {"in the ab plane": 3.0, "along c": 3.7}, "electron_density_of_states_mass_mₑ": 2.6, "effective_density_of_conduction_states_at_300_K_per_cm3": 1.1e+20, "conduction_bottom_at": "Γ", "distance_to_the_next_conduction_band_eV": 0.06, "hole_mass_mₑ": 2.8, "hole_masses_by_direction_mₑ": {"in the ab plane": 1.9, "along c": "over 50"}, "hole_density_of_states_mass_mₑ": 12, "effective_density_of_valence_states_at_300_K_per_cm3": 1.1e+21, "valence_top_at": "near k = (0.32, 0.32, 0.05)", "distance_to_the_next_valence_band_eV": 0.05}, "ground_state": {"method": "r²SCAN", "program": "dft", "energy_above_hull_meV_per_atom": 81, "magnetic_order": "none"}, "notes_on_the_results": {"notes": ["The valence band comes within 0.02 eV of its top at a point near k = (0.3, 0.3, 0.67) too.", "Holes, whose edge lies at a point near k = (0.32, 0.32, 0.05): 1.88 mₑ in the ab plane and 85 along c, with a harmonic mean of 2.79. Their band comes within 0.02 eV of that edge at a point near k = (0.3, 0.3, 0.67). Their density-of-states mass, with all bands and valleys, is 12.2 mₑ. At the edge's own wavevector, the next band lies 0.39 eV lower. Among the states within 0.1 eV of the edge, that vertical distance falls to about 0.05 eV.", "The remaining notes are on the crystal's structure and ground state.", "The crystal lies 81 meV per atom above another structure of this formula, one from the Materials Project in space group C2/c."], "on_the_method": {"known_error": "We have no test on bands as narrow as its electrons', whose masses depend strongly on the functional, and whose real carriers often hop as small polarons, while in our tests the holes' masses of nine semiconductors were 13% off HSE06's."}}, "run_times": {"this_property": ["r²SCAN single point with band energies, 2 runs (9 atoms, 64 k-points): 7 s (bands at 1 k-point) and 10 s (bands at 48 k-points) on 4 vCPUs (AMD EPYC).", "r²SCAN single point with band energies, 4 runs (9 atoms, 64 k-points): from 11 s (bands at 262 k-points) to 15 s (bands at 320 k-points) on 16 vCPUs (AMD EPYC), summing to 53 s.", "BoltzTraP2, band interpolation and Boltzmann transport (9 atoms, 11 bands, 524 irreducible k-points): 10 s on 4 vCPUs (AMD EPYC).", "Together these used 16 vCPU-minutes."]}}